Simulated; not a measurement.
{"formula": "CuCl", "space_group": "F-43m", "property": "relaxed structure and ground state", "method": {"name": "BLYP", "program": "dft", "in_general": "The crystal is relaxed with density functional theory in a plane-wave PAW code, using BLYP, a GGA functional, with spin. DFT starts from a learned potential's guess (PET-MAD or PET-OMat) where that lies near the starting structure, and from the starting structure too where the guess goes far. A few collinear magnetic orders are tried wherever a moment survives, and the relaxation keeps the starting symmetry unless such an order lowers it. All this is at 0 K, for perfectly ordered crystals, without zero-point energy, spin–orbit coupling, a Hubbard U or long-range dispersion forces."}, "structure": {"cell": {"a": 5.561}, "sites": [["Cu", "4a", 0, 0, 0], ["Cl", "4c", 0.25, 0.25, 0.25]], "relaxed_in": "BLYP", "starting_structure": "a measured one from the Crystallography Open Database", "before_relaxation": {"space_group": "F-43m", "cell": {"a": 5.42}, "sites": [["Cu", "4a", 0, 0, 0], ["Cl", "4c", 0.25, 0.25, 0.25]]}}, "values": {"volume_Å3_per_atom": 21.5, "density_g_per_cm3": 3.82, "formation_energy_eV_per_atom": -0.5, "band_gap_eV": 0.48, "least_direct_gap_eV": 0.48, "magnetic_order": "none"}, "measured": ["Measured at an unlisted temperature: a = 5.420 Å (Hull and Keen, Physical Review B, 1994; COD 9013925). The relaxed volume is 8.0% larger."], "notes_on_the_results": {"notes": ["Relaxed CuCl: space group F-43m, 2 atoms in the primitive cell, 21.50 Å³ per atom, 3.82 g/cm³", "Neighbours: Cu has 4 Cl at 2.41 Å [CuCl₄ tetrahedron]. Cl has 4 Cu at 2.41 Å. The shortest Cu–Cu distance is 3.93 Å.", "Formation energy: −0.500 eV per atom, from fcc Cu (space group Fm-3m) and Cl₂ molecules.", "Magnetism: no moments. No lower state came from starting with parallel or opposed spins.", "Band gap (BLYP): 0.48 eV, direct, at Γ."]}, "run_times": {"this_calculation": ["BLYP single point, 6 runs: from 1 s (2 atoms, 7×7×7 k-mesh, light settings) to 14 s (4 atoms, 256 k-points, spin-polarised, light settings) on 4 vCPUs, summing to 23 s.", "BLYP relaxation (2 atoms, 8×8×8 k-mesh, 5 steps): 5 s on 4 vCPUs (Intel Xeon).", "BLYP single point with band energies, 2 runs (2 atoms, 8×8×8 k-mesh): 1 s (bands at 2 k-points) and 2 s (bands at 108 k-points) on 4 vCPUs (Intel Xeon).", "Together these used 2.1 vCPU-minutes."]}}